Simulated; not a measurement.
{"formula": "BiOI", "space_group": "P4/nmm", "property": "effective masses", "method": {"name": "r²SCAN+rVV10 without spin–orbit coupling or phonons, as the bare bands' conductivity masses, averaged over each edge's carriers at 300 K", "program": "The DFT code and BoltzTraP2 26.3.1", "known_error": "Without spin–orbit coupling, masses in compounds of Tl, Pb, Bi, Po or At can be far off, and in our tests on two lead chalcogenides were about four times the measured ones or more."}, "notes": ["A carrier's mass is the harmonic mean over directions.", "The distance to the next band is the least at one k-point, among the states within 0.1 eV of the edge.", "Spin–orbit coupling on its heavy atoms can change the masses markedly.", "Coordinates of k are in the reciprocal axes of the conventional cell.", "The remaining notes are on the crystal's structure and ground state.", "The gap in r²SCAN+rVV10 is typically 20 to 30% too narrow, by our tests.", "With spin–orbit coupling a gap in r²SCAN+rVV10 is usually too narrow, so it needn't be nearer the real one than the gap without."], "structure": {"origin_choice": 2, "cell": {"a": 3.99, "c": 9.239}, "sites": [["Bi", "2c", 0.25, 0.25, 0.1319], ["O", "2a", 0.75, 0.25, 0], ["I", "2c", 0.25, 0.25, 0.6689]], "relaxed_in": "r²SCAN+rVV10", "starting_structure": "a measured one from the Crystallography Open Database"}, "values": {"electron_mass_mₑ": 0.31, "electron_masses_by_direction_mₑ": {"in the ab plane": 0.21, "along c": 15}, "electron_density_of_states_mass_mₑ": 0.76, "effective_density_of_conduction_states_at_300_K_per_cm3": 1.7e+19, "conduction_bottom_at": "Z", "distance_to_the_next_conduction_band_eV": 0.63, "hole_mass_mₑ": 0.75, "hole_masses_by_direction_mₑ": {"in the ab plane": 0.51, "along c": 8.5}, "hole_density_of_states_mass_mₑ": 3.7, "effective_density_of_valence_states_at_300_K_per_cm3": 1.8e+20, "valence_top_at": "near k = (0.42, 0, 0.5)", "distance_to_the_next_valence_band_eV": 0.0}, "ground_state": {"method": "r²SCAN+rVV10", "program": "dft", "energy_above_hull_meV_per_atom": 0, "magnetic_order": "none"}, "run_times": {"this_property": ["r²SCAN+rVV10 single point with band energies, 2 runs (6 atoms, 64 k-points): 7 s (bands at 1 k-point) and 11 s (bands at 50 k-points) on 4 vCPUs (AMD EPYC).", "r²SCAN+rVV10 single point with band energies, 5 runs (6 atoms, 64 k-points): from 6 s to 10 s (both of those: bands at 320 k-points) on 16 vCPUs (AMD EPYC), summing to 40 s.", "BoltzTraP2, band interpolation and Boltzmann transport (6 atoms, 4 bands, 722 irreducible k-points): 24 s on 4 vCPUs (AMD EPYC).", "Together these used 13 vCPU-minutes."]}}